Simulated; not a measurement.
{"formula": "TlPuGeS4", "space_group": "P-1", "property": "electric field gradients and quadrupole couplings", "method": {"name": "r²SCAN+rVV10", "program": "dft", "known_error": "In our tests on 74 crystals, none a known magnet or with a U, 83 quadrupole couplings lay typically 10% from the measured ones, but small ones can be far off, and in four salts with nearly degenerate d orbitals Fe's Mössbauer splittings were mostly 1.6 to 3 times too large."}, "notes": ["The gradients are for atoms at rest. Vzz is the tensor's principal value of largest size. A coupling is the size of eQVzz/h, for the isotope's tabulated quadrupole moment Q (Stone, IAEA, INDC(NDS)-0833, 2021). A site's number counts its element's sites in the structure's order.", "Spin–orbit coupling is left out, which can move the gradients at and beside Tl and Pu. In our tests it moved some heavy elements' by next to nothing, and Bi's in Bi₂Se₃ by over half.", "We haven't compared a gradient at Tl with measurement, so the known error doesn't cover it.", "The gradients are those of the magnetic state, whose order, uneven filling of the orbitals or slight distortion can give a site a gradient or an asymmetry that the structure's symmetry forbids. Where it makes a site's atoms differ, the largest is given. An NQR line leaves out the hyperfine field of that order, which would split it.", "The remaining notes are on the crystal's structure and ground state.", "A partly filled 5f shell has several states in r²SCAN, and a calculation can end in one that is up to 0.1 eV per atom above the lowest, with another gap and another ranking of the magnetic orders. An order of the 5f electrons can distort a crystal far more here than it really does: in our tests it strained a cubic one by 3.5%.", "r²SCAN puts the filled 5f levels of plutonium too high and the empty ones too low, so the real gap may be much wider than r²SCAN's.", "With spin–orbit coupling a gap in r²SCAN+rVV10 is usually too narrow, so it needn't be nearer the real one than the gap without.", "r²SCAN+rVV10 can choose the wrong magnetic order, or give one to a crystal that really has none."], "caution": "Some of these results are doubtful; see the notes after them.", "structure": {"cell": {"a": 6.59, "b": 6.644, "c": 8.528, "alpha": 89.27, "beta": 72.11, "gamma": 84.04}, "sites": [["Tl", "2i", 0.2423, 0.2504, 0.0632], ["Pu", "2i", 0.2635, 0.2925, 0.5559], ["Ge", "2i", 0.2786, 0.7528, 0.3154], ["S", "2i", 0.0739, 0.7716, 0.1559], ["S", "2i", 0.0795, 0.726, 0.5775], ["S", "2i", 0.4819, 0.5169, 0.7326], ["S", "2i", 0.4865, 0.9986, 0.2926]], "relaxed_in": "r²SCAN+rVV10", "starting_structure": "a calculated one from the Alexandria database"}, "values": {"sites": {"Tl": {"Vzz_1e21_V_per_m2": 5.11, "asymmetry": 0.8}, "Pu": {"Vzz_1e21_V_per_m2": null}, "Ge": {"Vzz_1e21_V_per_m2": -3.36, "asymmetry": 0.6, "isotope": "73Ge", "quadrupole_coupling_size_MHz": 15.9, "highest_NQR_line_MHz": 2.58}, "S1": {"Vzz_1e21_V_per_m2": 14.8, "asymmetry": 0.06, "Vzz_axis": "towards a neighbouring Ge", "isotope": "33S", "quadrupole_coupling_size_MHz": 24.8, "highest_NQR_line_MHz": 12.4}, "S2": {"Vzz_1e21_V_per_m2": 13.0, "asymmetry": 0.18, "Vzz_axis": "towards a neighbouring Ge", "isotope": "33S", "quadrupole_coupling_size_MHz": 21.8, "highest_NQR_line_MHz": 11.0}, "S3": {"Vzz_1e21_V_per_m2": 11.0, "asymmetry": 0.05, "Vzz_axis": "towards a neighbouring Ge", "isotope": "33S", "quadrupole_coupling_size_MHz": 18.5, "highest_NQR_line_MHz": 9.26}, "S4": {"Vzz_1e21_V_per_m2": 12.6, "asymmetry": 0.06, "Vzz_axis": "towards a neighbouring Ge", "isotope": "33S", "quadrupole_coupling_size_MHz": 21.2, "highest_NQR_line_MHz": 10.6}}}, "ground_state": {"method": "r²SCAN+rVV10", "program": "dft", "energy_above_hull_meV_per_atom": 3, "magnetic_order": "ferromagnetic", "kind_of_order_is_decided_in_this_method": false}, "notes_on_the_results": {"notes": ["In 10²¹ V/m², Vzz comes out as +16.8 (asymmetry 0.93) at Pu. That isn't given as a value, since the f shell may be partly filled, and this calculation can't be relied on for which of its orbitals are filled.", "By Löwdin's projections, S1's p orbital along the axis of Vzz holds 1.27 electrons, and the two across it 1.66 each on average; S2's p orbital along the axis of Vzz holds 1.30 electrons, and the two across it 1.64 each on average; S4's p orbital along the axis of Vzz holds 1.30 electrons, and the two across it 1.62 each on average. These counts move charge from anions to cations, so they compare only between sites with like neighbours, and to about 0.03 electron. In our tests such counts followed large changes of a gradient, but not always those of about 10%.", "Where the asymmetry is near 1, Vzz's sign and axis say little.", "The remaining notes are on the crystal's structure and ground state.", "The crystal's relaxation began in space group P2_1/m with 14 atoms in the primitive cell, and didn't keep that symmetry.", "The ground state's moments on plutonium are the spins alone, without the orbital moments that spin–orbit coupling brings. The real moments on plutonium, and their order, may be quite different, or they may vanish.", "The magnetic order is undecided, since an order that lay near or below parallel spins in rougher runs has no final run on this structure."]}, "run_times": {"this_property": ["r²SCAN+rVV10 single point with electric field gradients (28 atoms, 72 k-points, spin-polarised): 10 min on 16 vCPUs (Intel Xeon).", "r²SCAN+rVV10 single point (28 atoms, 72 k-points, spin-polarised): 5.6 min on 16 vCPUs (Intel Xeon).", "Together these used 4.2 vCPU-hours."]}}